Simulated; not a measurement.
{"formula": "ErCrTeO6", "space_group": "P-31c", "property": "Bader charges", "method": {"name": "r²SCAN+U (U = 1 eV on Cr), with Bader's analysis of the density", "program": "our DFT code", "known_error": "In our tests on ten compounds of lanthanides with 4f in the core, our DFT code's charge on the lanthanide was 0.03 to 0.08 e higher than VASP's, and no other element's differed by more."}, "notes": ["A Bader charge is not an oxidation state: in a salt it's usually smaller, and in an alloy it also counts how the atoms share the space.", "Our own script averages the atoms' charges, and gives any maximum of the density on a bond between two like atoms of a non-metal or metalloid to those atoms.", "The values leave out spin–orbit coupling.", "The remaining notes are on the crystal's structure and ground state.", "Er is calculated as trivalent, with its 4f electrons held in the core, so their moment and levels are left out. Its PAW file is pslibrary's, regenerated with an added f projector that was set by agreement with VASP.", "In our tests on oxides, the gap in r²SCAN with a U missed measured ones by 0.5 eV on average, and was about as often too wide as too narrow.", "The ground state's values with spin–orbit coupling are our DFT code's without it, plus the changes that VASP finds in r²SCAN+U, since our DFT code can't add it with our PAW files that hold 4f electrons in the core.", "r²SCAN+U can choose the wrong magnetic order, or give one to a crystal that really has none."], "caution": "The crystal's structure or ground state is in some doubt; see the notes after the results.", "values": {"mean_charges_e": {"Er": 2.32, "Cr": 1.89, "Te": 3.44, "O": -1.28}, "mean_basin_volumes_Å3": {"Er": 13.0, "Cr": 7.7, "Te": 8.4, "O": 13.2}}, "structure": {"cell": {"a": 5.108, "c": 9.597}, "sites": [["Er", "2b", 0, 0, 0], ["Cr", "2c", "1/3", "2/3", 0.25], ["Te", "2d", "2/3", "1/3", 0.25], ["O", "12i", 0.009, 0.3633, 0.639]], "relaxed_in": "r²SCAN+U (U = 1 eV on Cr)", "starting_structure": "a calculated one from the Materials Project"}, "ground_state": {"method": "r²SCAN+U", "program": "our DFT code", "energy_above_hull_meV_per_atom": 0, "magnetic_order_without_4f_moments": "antiferromagnetic"}, "notes_on_the_results": {"notes": ["The remaining notes are on the crystal's structure and ground state.", "Learned potentials relaxed some other structures of this formula and put them higher, and DFT didn't calculate them, so one may still be lower."]}, "run_times": {"this_property": ["Our DFT code, r²SCAN+U single point with Bader charges (36 atoms, 128 k-points, spin-polarised): 60 s on 16 vCPUs (AMD EPYC)."]}}